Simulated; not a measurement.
{"formula": "K3Ba2CeO6", "space_group": "C2/m", "property": "relaxed structure and formation energy", "method": {"name": "r²SCAN", "program": "dft", "known_error": "On oxides and halides in our tests, it missed measured formation enthalpies by 0.07 eV per atom and volumes by 1% on average. Its competing phases and elements may have used any of our builds. Put on one zero, their energies agreed within 0.13 meV per atom in nine of ten, but about one magnetic run in fifty ended in another state."}, "notes": ["A learned potential took the relaxation's first steps, and DFT finished it. No distortion of lower symmetry was looked for, except any that an order of spins or orbitals brings, so the crystal may be unstable against one.", "The hull is built from a list of measured and predicted phases of these elements, in the same method. Most of those were relaxed by a learned potential and then loosely by DFT, which in a few left the potential's cell as it was.", "The states at the Fermi level are averaged over about 0.1 eV.", "A label such as K1 counts that element's sites, in the structure's order.", "The formation energy is relative to bcc K, bcc Ba, fcc Ce and O₂ molecules.", "Our list of phases has no other structure of this formula, so none was compared.", "r²SCAN leaves the 4f electron of trivalent Ce at the Fermi level, which can make an insulator a metal. A partly filled 4f shell has several states in r²SCAN, and a calculation can end in one that is up to 0.1 eV per atom above the lowest.", "Without a U, r²SCAN can turn an insulating oxide or halide with moments into a metal.", "r²SCAN can give a metal moments that are too large, or that the real one lacks, and can choose the wrong order."], "caution": "Some of these results are doubtful; see the notes after them.", "structure": {"cell": {"a": 6.616, "b": 11.39, "c": 6.615, "beta": 110.06}, "sites": [["K", "2a", 0, 0, 0], ["K", "4g", 0, 0.3403, 0], ["Ba", "4h", 0, 0.1665, 0.5], ["Ce", "2d", 0, 0.5, 0.5], ["O", "4i", 0.2752, 0, 0.6984], ["O", "8j", 0.2098, 0.357, 0.7039]], "relaxed_in": "r²SCAN", "before_relaxation": {"source": "a calculated one from the Alexandria database", "space_group": "C2/m", "cell": {"a": 6.667, "b": 11.583, "c": 6.7, "beta": 109.45}, "sites": [["K", "2a", 0, 0, 0], ["K", "4g", 0, 0.3421, 0], ["Ba", "4h", 0, 0.1672, 0.5], ["Ce", "2d", 0, 0.5, 0.5], ["O", "4i", 0.2785, 0, 0.6969], ["O", "8j", 0.2101, 0.3572, 0.7025]]}}, "values": {"formation_energy_eV_per_atom": -2.382, "energy_above_hull_meV_per_atom": 55, "cohesive_energy_eV_per_atom": 4.69, "band_gap_eV": 0.0, "states_at_fermi_level_per_eV_per_atom": 0.89, "unenhanced_sommerfeld_coefficient_mJ_per_K2_per_mol_of_atoms": 2.1, "density_g_per_cm3": 4.45, "volume_Å3_per_atom": 19.51, "magnetic_order": "ferromagnetic", "kind_of_order_is_decided_in_this_method": false, "net_moment_μB_per_formula_unit": 1.0, "dimensions_of_bonding": 3, "is_polar": false, "nearest_neighbours_Å": {"Ce–O": 2.26, "Ba–O": 2.65, "K–O": 2.73}, "neighbours": {"K1": "6 O (4 at 2.76 and 2 at 3.13 Å) [KO₆ octahedron, uneven bonds, angles 72 to 108°]", "K2": "6 O (2 at 2.73, 2 at 2.77 and 2 at 3.16 Å) [KO₆ octahedron, uneven bonds, angles 74 to 101°]", "Ba": "6 O (2 at 2.65, 2 at 2.68 and 2 at 2.71 Å) [BaO₆ octahedron, angles 72 to 100°]", "Ce": "6 O (4 at 2.26 and 2 at 2.30 Å) [CeO₆ octahedron]", "O1": "1 Ce at 2.30 Å, 2 Ba at 2.65 Å and 3 K (2 at 2.73 and 1 at 3.13 Å)", "O2": "1 Ce at 2.26 Å, 2 Ba at 2.68 and 2.71 Å and 3 K (1 at 2.76, 1 at 2.77 and 1 at 3.16 Å)"}, "shortest_distances_of_other_pairs_Å": {"K–K": 3.64, "K–Ce": 3.77, "K–Ba": 3.79, "Ba–Ba": 3.79, "Ba–Ce": 3.8}, "lowest_mixture_of_other_formulas": [{"formula": "K2CeO3", "space_group": "C2/m", "share_of_atoms": 0.5, "formation_energy_eV_per_atom": -2.642, "structure_is_by_analogy": true}, {"formula": "BaO", "space_group": "Fm-3m", "share_of_atoms": 0.333, "formation_energy_eV_per_atom": -2.759, "structure_is_from": "the Materials Project"}, {"formula": "K2O2", "space_group": "Cmce", "share_of_atoms": 0.167, "formation_energy_eV_per_atom": -1.18, "structure_is_from": "the Materials Project"}], "energy_above_that_mixture_meV_per_atom": 55}, "notes_on_the_results": {"notes": ["Through its 6 O, Ba shares edges with 3 Ba and 3 Ce. Through its 6 O, Ce shares edges with 6 Ba. That count leaves out K.", "The magnetic order is undecided, since the lowest states are too close to rank with confidence.", "Its Fermi level lies about 0.1 eV below a gap of about 2.6 eV, with 1 hole between them for every 12 atoms."]}, "run_times": {"relaxation_and_ground_state": ["The learned potential PET-MAD, first guess at the structure, which DFT may not use (12 atoms): 9 s on 4 vCPUs (AMD EPYC).", "r²SCAN single point, 2 runs (12 atoms): 14 s (5×5×5 k-mesh, light settings) and 20 s (36 k-points, spin-polarised) on 4 vCPUs (Intel Xeon).", "r²SCAN single point, 23 runs (spin-polarised): from 8 s (12 atoms, 120 k-points, light settings) to 57 s (12 atoms, 8×8×8 k-mesh) on 16 vCPUs (Intel Xeon), summing to 12 min.", "r²SCAN relaxation (12 atoms, 192 k-points, spin-polarised, 9 steps): 71 s on 16 vCPUs (Intel Xeon).", "r²SCAN single point with band energies, 3 runs (12 atoms, 8×8×8 k-mesh, spin-polarised): from 33 s (bands at 39 k-points) to 42 s (bands at 276 k-points) on 16 vCPUs (Intel Xeon), summing to 1.8 min.", "Together these used 3.9 vCPU-hours."]}}